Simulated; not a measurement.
{"formula": "Mg4HgS5", "space_group": "R3m", "property": "point defect", "of": {"defect": "interstitial H"}, "method": {"name": "HSE06 supercell at one k-point, with the atoms held where r²SCAN left them after a search in PBEsol, and corrected for its size", "program": "VASP 6.6.1, with our DFT code for the band gap and the permittivities, and pydefect 0.10.1 for the correction", "known_error": "Hydrogen's levels were 0.09 eV from measured ones on average in eight semiconductors."}, "notes": ["Charges from +1 to −1 were calculated, in a supercell of 70 atoms whose images lie 10.7 Å apart. There, at one mean-value k-point, away from Γ, VASP relaxed twelve defect structures with PBEsol, and then, with r²SCAN, the best at each charge that the defect held. A relaxation stops, often at its first step in the second functional, once it is predicted to gain under 4 meV more in the first or 8 meV in the second, and that gain is counted. One that runs out of steps may have up to 50 meV left. The size correction (after Kumagai and Oba) uses a static permittivity of 7.3 to 8.7 by axis.", "Only its likeliest places were calculated, so a lower one may have been missed. Only the nearest neighbours are listed, so longer bonds may be left out.", "The remaining notes are on the crystal's structure and ground state.", "The gap in r²SCAN is typically 20 to 30% too narrow, by our tests."], "values": {"host_band_gap_eV": 2.28, "stable_charges": [1, -1], "transition_levels": [{"charges": "+1/-1", "above_valence_band_eV": 1.66, "below_conduction_band_eV": 0.62}]}, "structure": {"cell": {"a": 4.044, "c": 49.432}, "sites": [["Mg", "3a", 0, 0, 0], ["Mg", "3a", 0, 0, 0.1969], ["Mg", "3a", 0, 0, 0.3988], ["Mg", "3a", 0, 0, 0.7978], ["Hg", "3a", 0, 0, 0.597], ["S", "3a", 0, 0, 0.1472], ["S", "3a", 0, 0, 0.3492], ["S", "3a", 0, 0, 0.5454], ["S", "3a", 0, 0, 0.7482], ["S", "3a", 0, 0, 0.9505]], "relaxed_in": "r²SCAN", "starting_structure": "a calculated one from the Alexandria database"}, "ground_state": {"method": "r²SCAN", "program": "our DFT code", "energy_above_hull_meV_per_atom": 38, "magnetic_order": "none"}, "notes_on_the_results": {"notes": ["VASP then ran HSE06 on four of the defect's structures and on the perfect cell, with the atoms held. Those are the states that were stable in r²SCAN or might become so, and the hybrid hasn't tested any other charge. The valence-band top is the perfect cell's highest level, moved by r²SCAN's step from its k-point to the true top, and the gap of 2.3 eV is HSE06's by our DFT code. These values leave out spin–orbit coupling, which narrows the ground state's gap by 0.03 eV.", "As the Fermi level rises through the gap, the defect's charge goes from +1 to −1. (+1/−1) lies 1.66 eV above the valence-band top and 0.62 eV below the conduction-band bottom. It takes more than one electron at once (negative U), and there the charge 0 lies 0.57 eV higher by a hydrogen-like estimate.", "Counting from the valence-band top, the study from r²SCAN's energies, in the same gap, has (+1/−1) at 1.61 eV.", "At a charge of +1, it has 1 S at 1.36 Å. At a charge of −1, it has 4 Mg at 2.11 to 2.15 Å."]}, "run_times": {"this_property": ["Our DFT code, r²SCAN single point (10 atoms, 49 k-points): 8 s on 4 vCPUs (AMD EPYC).", "Our DFT code, HSE06 single point (10 atoms, 49 k-points): 19 s on 16 vCPUs (Intel Xeon).", "Our DFT code, r²SCAN single point with band energies (10 atoms, 100 k-points, bands at 4 k-points): 6 s on 4 vCPUs (AMD EPYC).", "Our DFT code, r²SCAN DFPT Γ-point phonons, permittivity and Born charges with their ground state (10 atoms, 100 k-points, further k-points of its own for the field's response): 55 s on 16 vCPUs (AMD EPYC).", "pydefect, finite-size charge corrections, 22 runs: 1 to 7 s each on 4 vCPUs, summing to 63 s.", "Its runs, timed or not, include those on the perfect crystal, and the semilocal search for the defect's structures."]}}